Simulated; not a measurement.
{"formula": "TiS3", "space_group": "Cmcm", "property": "Seebeck coefficient against doping and temperature", "of": {"carriers": "holes"}, "method": {"name": "Boltzmann equation at a constant relaxation time, on r²SCAN's bands with spin–orbit coupling and without rVV10", "program": "The DFT code and BoltzTraP2 26.3.1", "known_error": "In our tests on 18 doped crystals with gaps under 1 eV in r²SCAN, it missed 76 measured coefficients by 24 μV/K in the median, and nine in ten by under 100. Our checks add no k-points between the lines that a note describes, so a value can occasionally be off by several times what they show, above all where many bands cross near an edge, as in a supercell."}, "notes": ["The undoped values hang on the gap, and the coefficient above all on the assumption that electrons and holes have the same relaxation time. At 300 K they hold only for a perfect crystal, since a real one's defects can outnumber so few carriers.", "Each mass is that of one parabolic band with as many holes and the same conductivity or Seebeck coefficient. Those are of the holes alone, and count the undoped crystal's own among them.", "The values without an axis are for grains of all orientations side by side.", "While one sign of carrier conducts, the coefficient depends on how the relaxation time changes with energy, and not on its length. The second set of values has scattering in proportion to the density of states, which in doped crystals missed measurements by more, nearly always falling short, and sometimes had the wrong sign.", "Doping only moves the Fermi level in the static crystal's bands, which is crude at 10²¹ per cm³. Phonon drag and polarons are left out, and whether the crystal can be so doped or so heated isn't calculated."], "caution": "Some of these results are doubtful; see the notes after them.", "values": {"net_doping_per_cm3": [1e+18, 1e+19, 1e+20, 1e+21], "seebeck_coefficient_microvolt_per_K": {"300 K": [477, 283, 115, 53], "600 K": [177, 359, 194, 89], "900 K": [40, 162, 250, 123]}, "seebeck_coefficient_with_scattering_by_density_of_states_microvolt_per_K": {"300 K": [424, 231, 72, 1], "600 K": [224, 303, 133, 15], "900 K": [86, 166, 173, 36]}, "seebeck_coefficient_by_axis_microvolt_per_K": {"a": {"300 K": [479, 284, 116, 14], "600 K": [373, 360, 178, 34], "900 K": [236, 282, 217, 59]}, "b": {"300 K": [463, 267, 87, 38], "600 K": [105, 315, 150, 74], "900 K": [-29, 88, 204, 121]}, "c": {"300 K": [479, 285, 120, 76], "600 K": [13, 364, 225, 120], "900 K": [-67, 81, 290, 154]}}, "conductivity_over_relaxation_time_1e18_per_ohm_m_s": {"300 K": [0.038, 0.38, 3.6, 25], "600 K": [0.1, 0.35, 3.2, 25], "900 K": [0.64, 0.71, 3.0, 23]}, "conductivity_over_relaxation_time_by_axis_1e18_per_ohm_m_s": {"a": {"300 K": [0.064, 0.64, 6.1, 25], "600 K": [0.13, 0.58, 5.3, 25], "900 K": [0.66, 0.86, 4.2, 22]}, "b": {"300 K": [0.01, 0.1, 0.85, 2.6], "600 K": [0.024, 0.077, 0.63, 2.6], "900 K": [0.13, 0.14, 0.49, 2.7]}, "c": {"300 K": [0.04, 0.4, 3.8, 46], "600 K": [0.15, 0.41, 3.8, 46], "900 K": [1.1, 1.1, 4.2, 46]}}, "undoped_seebeck_coefficient_microvolt_per_K": {"300 K": 72, "600 K": 34, "900 K": 24}, "undoped_seebeck_coefficient_with_scattering_by_density_of_states_microvolt_per_K": {"300 K": 229, "600 K": 118, "900 K": 74}, "undoped_seebeck_coefficient_by_axis_microvolt_per_K": {"a": {"300 K": 500, "600 K": 305, "900 K": 228}, "b": {"300 K": -24, "600 K": -34, "900 K": -43}, "c": {"300 K": -238, "600 K": -145, "900 K": -84}}, "undoped_conductivity_over_relaxation_time_1e18_per_ohm_m_s": {"300 K": 0.00063, "600 K": 0.093, "900 K": 0.63}, "undoped_conductivity_over_relaxation_time_by_axis_1e18_per_ohm_m_s": {"a": {"300 K": 0.00074, "600 K": 0.11, "900 K": 0.64}, "b": {"300 K": 0.00019, "600 K": 0.023, "900 K": 0.13}, "c": {"300 K": 0.00095, "600 K": 0.15, "900 K": 1.1}}, "undoped_carriers_of_each_sign_per_cm3": {"300 K": 9000000000000000.0, "600 K": 1.5e+18, "900 K": 1.1e+19}, "fermi_level_below_the_valence_band_top_eV": {"300 K": [-0.08, -0.01, 0.08, 0.31], "600 K": [-0.18, -0.09, 0.04, 0.29], "900 K": [-0.19, -0.16, -0.01, 0.26]}, "conductivity_mass_in_electron_masses": {"300 K": [0.74, 0.74, 0.79, 1.1], "600 K": [0.82, 0.83, 0.87, 1.1], "900 K": [0.94, 0.94, 0.97, 1.2]}, "seebeck_mass_in_electron_masses": {"300 K": [0.88, 0.89, 0.92, 1.8], "600 K": [0.95, 0.95, 0.99, 1.6], "900 K": [1.1, 1.1, 1.1, 1.6]}, "highest_power_factor_over_relaxation_time_1e10_W_per_m_K2_s": {"300 K": 7.0, "600 K": 20, "900 K": 36}, "doping_at_that_power_factor_per_cm3": {"300 K": 1e+21, "600 K": 1e+21, "900 K": 1e+21}, "seebeck_coefficient_at_that_power_factor_microvolt_per_K": {"300 K": 53, "600 K": 89, "900 K": 123}, "with_a_coefficient_of_at_least_100_microvolt_per_K": {"highest_power_factor_over_relaxation_time_1e10_W_per_m_K2_s": {"300 K": 4.8, "600 K": 16}, "doping_at_that_power_factor_per_cm3": {"300 K": 8e+19, "600 K": 6e+20}, "seebeck_coefficient_at_that_power_factor_microvolt_per_K": {"300 K": 129, "600 K": 100}}, "gap_of_these_bands_eV": 0.41}, "structure": {"cell": {"a": 4.993, "b": 17.749, "c": 3.404}, "sites": [["Ti", "4c", 0, 0.175, 0.25], ["S", "4c", 0, 0.7253, 0.25], ["S", "8g", 0.204, 0.9095, 0.25]], "relaxed_in": "r²SCAN+rVV10", "starting_structure": "a calculated one from the Alexandria database"}, "ground_state": {"method": "r²SCAN+rVV10", "program": "dft", "energy_above_hull_meV_per_atom": 5, "magnetic_order": "none"}, "notes_on_the_results": {"notes": ["The undoped crystal's own electrons and holes change the coefficient by 10 μV/K or more up to 10¹⁹ per cm³ at 600 K and up to 10¹⁹ at 900 K, and the second set's often at heavier doping and lower temperature too. Those values hang on the gap, and on giving electrons and holes the same relaxation time. r²SCAN usually makes a gap too narrow. HSE06 gives these bands a gap of 1.00 eV.", "The bands have a gap of 0.41 eV, against a gap of 0.41 eV without spin–orbit coupling.", "Within 0.3 eV of their top, the valence bands have maxima at the zone-boundary point k = (0, 1, 0) (one valley), at a point near k = (0.19, 0, 0) (2 valleys, 0.24 eV lower) and at Γ (one valley, 0.30 eV lower). Here k is in the reciprocal axes of the conventional cell. Valleys with a barrier of under 15 meV between them count as one. Where two bands cross, the interpolation can make the crossing look like a valley.", "The sums count the calculated bands' states within 1.2 eV of the band edges, with BoltzTraP2's limit on the Fermi function's argument (fd._FD_XMAX) set to 60. For the second set, our script finds the mean squared velocity at each energy in bins of 0.005 meV, on up to eight randomly shifted k-meshes.", "BoltzTraP2 interpolated the bands from 310 k-points that symmetry leaves distinct, and misses further points near the edges by about 1 meV. The crystal's lattice planes lie up to 8.9 Å apart, so each k-point near a band edge was put on a line of 16 across the zone, at right angles to those planes. As a check, the sums were repeated with lines of half as many, and with a Fourier series that is smoother from one line to the next, each time with other random shifts. That changes the given tables of Seebeck coefficients and conductivities by 2% or less, with a coefficient's size taken as at least 86 μV/K and at most 500.", "The highest power factor is sought among the dopings of 10¹⁷ to 10²¹ per cm³ that give the coefficient the carriers' own sign, and leave the Fermi level within 0.5 eV of the gap. At 300, 600 and 900 K it is still rising at one of those limits. At 300 and 600 K its coefficient is under 100 μV/K in size, so the carriers' own conduction of heat would leave a poor thermoelectric.", "The remaining notes are on the crystal's structure and ground state.", "The crystal lies 5 meV per atom above another structure of this formula, a measured one (COD 1520546) in space group P2_1/m.", "In r²SCAN+rVV10, a gap as narrow as this crystal's is often half the real one, or less."]}, "run_times": {"this_property": ["r²SCAN single point, 2 runs (8 atoms): 6 s (60 k-points) and 8 s (288 k-points) on 4 vCPUs (AMD EPYC).", "r²SCAN single point with band energies, 3 runs (8 atoms, 160 k-points): from 9 s (bands at 25 k-points) to 14 s (bands at 166 k-points) on 4 vCPUs (AMD EPYC), summing to 32 s.", "r²SCAN+SOC single point with band energies, 3 runs (8 atoms, 120 k-points): from 9 s (bands at 59 k-points) to 13 s (bands at 88 k-points) on 16 vCPUs (AMD EPYC), summing to 33 s.", "r²SCAN+SOC single point with band energies (8 atoms, 120 k-points, bands at 133 k-points): 46 s on 4 vCPUs (Intel Xeon).", "BoltzTraP2, band interpolation and Boltzmann transport, 3 runs (8 atoms, 9 bands): from 11 s to 16 s (both of those: 310 irreducible k-points) on 4 vCPUs (AMD EPYC), summing to 42 s.", "BoltzTraP2, band interpolation and search for valleys (8 atoms, 9 bands, 183 irreducible k-points): 3 s on 4 vCPUs (AMD EPYC).", "Together these used 18 vCPU-minutes."]}}